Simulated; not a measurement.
{"formula": "Pd5CuAl6", "space_group": "Cmmm", "property": "Bader charges", "method": {"name": "r²SCAN, with Bader's analysis of the density", "program": "our DFT code", "known_error": "In our tests on over 100 crystals, our DFT code's and VASP's mean charges of an element differed by 0.01 e in the median, and by about 0.3 e at most, in perchlorates, where our DFT code's match a calculation with all the electrons."}, "notes": ["Sites are numbered by element in the order of the structure's list, and are given only where an element's atoms differ by 0.05 e or more.", "A Bader charge is not an oxidation state: in a salt it's usually smaller, and in an alloy it also counts how the atoms share the space.", "Our own script averages the atoms' charges, and gives any maximum of the density on a bond between two like atoms of a non-metal or metalloid to those atoms.", "Electrons between the atoms, as in an electride, count as an atom's unless the density has a maximum there."], "structure": {"cell": {"a": 4.288, "b": 12.867, "c": 6.093}, "sites": [["Pd", "2a", 0, 0, 0], ["Pd", "4i", 0, 0.3329, 0], ["Pd", "4j", 0, 0.3335, 0.5], ["Cu", "2d", 0, 0, 0.5], ["Al", "4l", 0, 0.5, 0.2536], ["Al", "8n", 0, 0.1652, 0.2515]], "relaxed_in": "r²SCAN", "starting_structure": "a calculated one from the Alexandria database"}, "values": {"mean_charges_e": {"Pd": -1.92, "Cu": -1.0, "Al": 1.77}, "charges_of_unlike_sites_e": {"Pd1": -2.02, "Pd2": -1.76, "Pd3": -2.04}, "mean_basin_volumes_Å3": {"Pd": 22.1, "Cu": 16.5, "Al": 6.8}}, "ground_state": {"method": "r²SCAN", "program": "our DFT code", "energy_above_hull_meV_per_atom": 24, "magnetic_order": "none"}, "notes_on_the_results": {"notes": ["The remaining notes are on the crystal's structure and ground state.", "The crystal's relaxation began in space group P2/m with 12 atoms in the primitive cell, and ended within 0.03 Å of the higher symmetry of space group Cmmm."]}, "run_times": {"this_property": ["Our DFT code, r²SCAN single point with Bader charges (12 atoms, 540 k-points): 20 s on 16 vCPUs (AMD EPYC)."]}}